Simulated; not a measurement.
{"step": "TiCpCl2* → TiCl2* + (Cp)*", "abbreviations": {"Cp": "cyclopentadienyl, C5H5"}, "face": "C49-TiSi₂(021)", "about": "Part of a network of reactions for the thermal atomic layer deposition of TiSi2 on itself. The slab was cut from the crystal at rev-vdW-DF2's lattice (a = 3.537, b = 13.585, c = 3.572 Å), and is 8.6 Å thick, with its lowest 56% of atoms held and Si outermost. In rev-vdW-DF2 it had the lowest surface energy, by only 0.1%, of 34 endings of 9 low-index faces that aren't polar, each in its smallest cell, at chemical potentials midway between those of the film's equilibria with its two neighbouring solids. In rev-vdW-DF2's tests of this slab with Cl, CO and an adatom, a finer k-mesh than the energies' moved an energy of adsorption by up to 0.010 eV (0.7%), a wider cell (where the site was the same) by 0.01 eV (0.8%), and more held layers by 0.04 eV (3.3%), where the percentages are of those energies' mean size. By rev-vdW-DF2's static energies this ending would take up more Si even at the film's Si-poor limit, so a lone fragment here binds to a face that would probably be partly covered. The solid TiSi2 of a cycle's reactions is the usual form, against which this one's static energy is -0.015 eV an atom in rev-vdW-DF2. The film is taken to be this form of the crystal, though it may grow in another, or be amorphous.", "method": "Plane-wave PAW DFT in our DFT code. rev-vdW-DF2 made the structures and vibrations, from starts that learned potentials proposed, and r²SCAN+rVV10, optB88-vdW and RPBE are single points on those structures. optB88-vdW is close kin to rev-vdW-DF2, so their agreement shows little, and RPBE has no dispersion, so it binds large fragments too weakly. A star marks what is adsorbed. Each fragment is alone in its cell on a clean face, where a film that grows is crowded and rough. Energies are electronic, with no zero-point energy unless they say so. The slab is Ti30Si60, with its lowest 50 atoms held, in a cell of 1.36 nm² by 25 Å, with a dipole correction. Its k-mesh is 2×2 shifted for structures and 3×3 for energies, which are extrapolated from a Gaussian smearing of 0.2 eV. Each energy had a search for lower electronic states. rev-vdW-DF2's also tested for a magnet, and the other methods have spin only where it found one. Wavenumbers are with the slab held still, so by the reduced mass the stretch of a bond to one of its atoms is too low, by up to about half where that atom is much the lighter. Reactants and products are each at their lowest found, and apart, from runs that aren't among those timed here. Atoms count as bonded within 1.22 times the sum of their covalent radii plus 0.1 Å, and hollows of different stacking aren't told apart.", "search": "The learned potential PET-MAD began 32 scans, and refined the lowest, which it also tried at 24 other places. Another learned potential climbed from 32 copies of the lowest tops. DFT tried 4 of the lowest paths, and a lower one may exist. Moves between sites and conformers are taken to be faster than the step. One calculator jumped between all these structures, which is the likely cause of any warning on its trajectory's energy.", "known_errors": ["Against 15 barriers of small molecules on Ru, Rh, Ir and NiAl, derived from measurements (three are those of functionals that match molecular beams, one of them RPBE), the mean absolute error was 0.41 eV (46% of the mean size) in rev-vdW-DF2, 0.50 (55%) in r²SCAN+rVV10, 0.35 (39%) in optB88-vdW and 0.16 (18%) in RPBE. On average rev-vdW-DF2 put the 7 from the gas 0.56 eV (77%) too low, the 5 splittings on the surface 0.29 eV (31%) too low and the 3 recombinations 0.28 eV (22%) too high. In rev-vdW-DF2, 29 differences between them of over 0.2 eV (0.87 on average) were 58% off, and 86% had the right sign. So rev-vdW-DF2 missed our pass mark (0.2 eV and 25%, with differences under 50% off and 85% right in sign). RPBE met it. Trends between faces are barely tested. No measured case had a halogen, a precursor or a large ligand, or was on Mo or a silicide.", "In all 26 whole reactions that were checked against tabulated enthalpies (of metal halides, carbonyls and RuO₄), all four methods put the way from the gaseous precursor to the film too far uphill, by a mean 1.6 to 1.9 eV a molecule (47% to 57% of the mean size). Their spread doesn't show this error, and how it's shared among the steps is unknown.", "A random 162 steps were searched again on PET-MAD alone, about three times as hard and from another seed. In rev-vdW-DF2 its top was over 0.1 eV lower (about 14% of a typical barrier) in 24, and that much higher in 11. Only 10 of the lower ones were converged saddles that lead to the products, and those were at most 0.5 eV lower.", "As a test of the program alone, VASP made r²SCAN+rVV10 single points on the same structures for 1099 steps of smaller fragments without spin. Its barriers differed from our DFT code's by a mean 0.004 eV (0.6% of their mean size), and by at most 0.03."], "outcome": "The top is a saddle that was converged on DFT's forces, with a negative curvature along its mode. DFT relaxations from its two sides gave the structures before and after it. Those could stop at 0.05 eV/Å, so either may be a shelf and no true minimum. It's the highest point of a path of several stages, not all of which DFT followed.", "top_above_the_reactants_eV": {"rev-vdW-DF2": 1.83, "r²SCAN+rVV10": 2.03, "optB88-vdW": 1.87, "RPBE": 1.49, "range": "0.54 eV, 30% of their mean size (0.20 eV without RPBE)"}, "reaction_energy_eV": {"rev-vdW-DF2": 1.26, "r²SCAN+rVV10": 1.34, "optB88-vdW": 1.34, "RPBE": 1.03, "range": "0.31 eV, 25% of their mean size (0.08 eV without RPBE)", "signs": "agree"}, "rates": {"about": "By transition-state theory, at kT/h over the highest in free energy of the top and the two sides, with no tunnelling, diffusion or count of equivalent paths. Where two fragments meet, a constant is per site, and is to be multiplied by both coverages. The adsorbate's atoms vibrate harmonically on a rigid slab, with imaginary modes and those under 50 cm⁻¹ raised to that, which understates the entropy of what is loosely bound.", "°C": [200, 300, 400], "forward": {"rev-vdW-DF2_zero_point_change_to_the_top_eV": -0.07, "rev-vdW-DF2_prefactor_over_the_top_at_300_°C_per_s": "2.1e+13", "log10_rate_constant_per_s": {"rev-vdW-DF2": [-5.5, -2.2, 0.2], "r²SCAN+rVV10": [-7.6, -3.9, -1.3], "optB88-vdW": [-5.9, -2.5, -0.1], "RPBE": [-1.9, 0.8, 2.7], "range": [5.7, 4.7, 4.0], "range_without_RPBE": [2.1, 1.7, 1.5]}}, "backward": {"rev-vdW-DF2_zero_point_change_to_the_top_eV": -0.02, "rev-vdW-DF2_prefactor_over_the_top_at_300_°C_per_s": "2.8e+12", "log10_rate_constant_per_s": {"rev-vdW-DF2": [6.6, 7.6, 8.3], "r²SCAN+rVV10": [5.4, 6.7, 7.5], "optB88-vdW": [7.1, 8.0, 8.7], "RPBE": [7.8, 8.6, 9.2], "range": [2.4, 1.9, 1.7], "range_without_RPBE": [1.7, 1.3, 1.2]}}}, "in_rev-vdW-DF2": {"apart": {"TiCpCl2*": "Ti to 2 Si and 2 Ti; Cl to 2 Ti (×2)", "TiCl2*": "Ti to 3 Si and 2 Ti; Cl to 1 Ti", "(Cp)*": "C to 1 Si"}, "along_the_path": {"before": {"eV_against_the_top_on_the_structures_mesh": -0.39, "parting_Ti1–C6_Å": 2.29, "bonded": "Ti to 3 Si and 3 Ti; C to 1 Si; Cl to 1 Ti (×2)"}, "top": {"eV_against_the_top_on_the_structures_mesh": 0.0, "parting_Ti1–C6_Å": 3.21, "bonded": "Ti to 3 Si and 2 Ti; C to 1 Si; Cl to 1 Ti"}, "after": {"eV_against_the_top_on_the_structures_mesh": -0.13, "parting_Ti1–C6_Å": 4.89, "bonded": "Ti to 4 Si and 2 Ti; C to 1 Si; Cl to 1 Ti"}}, "at_the_top": {"bonds_to_the_slab_Å": {"Ti1–Si(s)": [2.51, 2.55, 2.71], "Ti1–Ti(s)": [2.96, 2.96], "C2–Si(s)": [2.03], "Cl13–Ti(s)": [2.58]}, "own_bonds_Å": {"C2–C4": 1.48, "C4–C6": 1.38, "C6–C8": 1.45, "C2–C10": 1.48, "C8–C10": 1.37, "Ti1–Cl12": 2.28, "Ti1–Cl13": 2.42}, "bader_charge_e": -0.35, "bader_charges_e": {"Ti1": 1.38, "C2": -0.49, "C4": -0.07, "C6": -0.08, "C8": -0.05, "C10": -0.06, "Cl12": -0.61, "Cl13": -0.65}, "work_function_eV": {"clean": 4.95, "with_it": 5.03}, "d_band_centre_of_the_bonded_atoms_when_clean_eV": 1.01, "largest_move_of_a_slab_atom_Å": 0.32, "wavenumbers_cm-1": "16i 52 61 84 104 108 118 137 144 172 180 212 256 289 361 560 621 731 755 800 802 858 889 899 947 975 1020 1064 1093 1207 1267 1358 1407 1497 2980 3102 3111 3127 3142", "structure_Å": "Ti1 0.00 0.00 0.84; C2 -3.81 -2.16 2.12; H3 -4.82 -1.94 2.50; C4 -2.75 -1.19 2.46; H5 -2.89 -0.11 2.46; C6 -1.63 -1.87 2.87; H7 -0.71 -1.42 3.25; C8 -1.92 -3.29 2.87; H9 -1.23 -4.07 3.18; C10 -3.23 -3.47 2.48; H11 -3.76 -4.42 2.42; Cl12 -0.38 1.37 2.63; Cl13 2.23 -0.49 1.62; Si(s) -0.17 -0.28 -1.85; Ti(s) -0.35 2.26 -1.04; Ti(s) 2.37 -0.08 -0.92; Si(s) -2.19 0.30 -0.35; Si(s) 0.49 -2.24 -0.28; Si(s) -4.23 -2.29 0.14"}}, "doubts": ["Some of these results are doubtful; see the notes after them."], "notes_on_the_results": {"doubts": ["TiCpCl2* moves an atom of the slab by 1.26 Å, so it doesn't simply lie on the face as that was cut."]}, "run_times": ["a search for a fragment's poses with the learned potential PET-MAD (103 atoms): 673 s on 16 vCPUs (AMD EPYC).", "a search for a step's saddles with the learned potential PET-MAD (103 atoms): 1,730 s on 16 vCPUs (Intel Xeon).", "rev-vdW-DF2 search for a saddle and its ends in our DFT code, with the learned potential PET-MAD choosing the steps, 2 runs (103 atoms): 713 to 3,380 s each on 16 vCPUs (AMD EPYC, Intel Xeon).", "rev-vdW-DF2 relaxation of a slab in our DFT code (90 atoms): 52 s on 16 vCPUs (Intel Xeon).", "rev-vdW-DF2 single point on a slab in our DFT code, with a search for lower electronic states, 3 runs (90 to 103 atoms): 31 to 2,756 s each on 16 vCPUs (AMD EPYC, Intel Xeon).", "r²SCAN+rVV10 single point on a slab in our DFT code, with a search for lower electronic states, 2 runs (90 to 103 atoms): 119 to 332 s each on 16 vCPUs (AMD EPYC, Intel Xeon).", "optB88-vdW single point on a slab in our DFT code, with a search for lower electronic states, 2 runs (90 to 103 atoms): 33 to 168 s each on 16 vCPUs (AMD EPYC, Intel Xeon).", "RPBE single point on a slab in our DFT code, with a search for lower electronic states, 2 runs (90 to 103 atoms): 44 to 54 s each on 16 vCPUs (AMD EPYC).", "searches for saddles and their ends with a learned potential, and not DFT (103 atoms): 23 s on one shared H100.", "rev-vdW-DF2 force constants of an adsorbate by finite differences in our DFT code, 3 runs (103 atoms): 324 to 2,057 s each on 16 vCPUs (AMD EPYC, Intel Xeon)."]}